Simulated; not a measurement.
{"formula": "RhTe", "space_group": "P6_3/mmc", "property": "dilute substitutional solute", "of": {"solute": "Cu"}, "method": {"name": "r²SCAN supercell, relaxed in a fixed cell and corrected for its strain", "program": "dft", "known_error": "In pure non-magnetic metals, plain r²SCAN missed 22 measured heats of solution by 0.13 eV on average and up to 0.5, 32 changes of volume by 0.6 Å³ and up to 3.8, with transition metals' the worst, and 18 bindings with a vacancy by 0.07 eV and up to 0.2, and all three heats at saturation were 0.3 to 0.7 eV too high; no compound was checked."}, "notes": ["One atom of Cu took the place of one of Te or Rh in a supercell of 48 atoms that repeats every 9.9 Å, and the atoms were relaxed in the fixed cell. Each of two unlike sites was calculated.", "The values leave out spin–orbit coupling.", "The remaining notes are on the crystal's structure and ground state.", "A real form can lie above another if it is made at high pressure or temperature. DFT can also misrank two forms, as r²SCAN puts rutile above anatase, and hcp Co above bcc."], "values": {"replaces": "Te", "heat_of_solution_from_its_element_eV": 0.36, "chemical_potential_of_the_replaced_atom_for_that_heat_from_its_element_eV": -0.73, "heat_of_solution_at_saturation_eV": 0.36, "change_of_volume_Å3_per_solute_atom": -12.0}, "structure": {"cell": {"a": 4.021, "c": 5.708}, "sites": [["Rh", "2a", 0, 0, 0], ["Te", "2c", "1/3", "2/3", 0.25]], "relaxed_in": "r²SCAN", "starting_structure": "a measured one from the Crystallography Open Database"}, "ground_state": {"method": "r²SCAN", "program": "dft", "energy_above_hull_meV_per_atom": 54, "magnetic_order": "none"}, "notes_on_the_results": {"notes": ["Its heat of solution on Te is 0.36 eV, counted from fcc Cu (space group Fm-3m). By these energies the host lies above a mixture of other phases, and so can't grow in equilibrium. The conditions that those would set stand in for its growth, with a chemical potential, counted from the element at 0 K, of −0.73 eV for Te. The heat would be 0.48 eV on Rh. None of the compounds of Cu that were calculated would form first in that growth, so the heat at saturation is the same. The higher the heat at saturation, the less dissolves. The host lies 35 meV per atom above its competing phases of other formulas, and is taken as level with them for the chemical potentials, which is a convention: setting them by the host and some of those phases could move a heat by many times that much.", "With the Cu on Te, relaxing moves the nearest atoms: 6 Rh by 0.07 Å inwards. The Cu stays on the site, and as nearest neighbours has 6 Rh at 2.66 Å. By the cell's stress and the host's bulk modulus, each atom of Cu would shrink the crystal by 12.0 Å³, or 60% of a mean atom's volume. For the fixed cell's strain, 0.04 eV has been taken off its energy there. The Cu has next to no moment.", "On Rh the Cu would change the volume by +2.0 Å³, and has 2 Rh at 2.69 Å and 6 Te at 2.79 Å.", "No site between the atoms was calculated. Each cell was relaxed again after the Cu had been pushed 0.3 Å off its place, so that no symmetry could hold it. That gained no more than 0.02 eV. A lower form may still have been missed. Zero-point motion and the entropy of vibrations are left out.", "The remaining notes are on the crystal's structure and ground state.", "The crystal lies 54 meV per atom above another structure of this formula, one built by analogy with a form of Rh₂SnTe, in space group P2_1/c."]}, "run_times": {"this_property": ["Choice of a supercell: 4 s on 16 vCPUs (AMD EPYC).", "r²SCAN single point, 7 runs: from 18 s to 75 s (both of those: 48 atoms, 3×3×3 k-mesh, spin-polarised) on 16 vCPUs, summing to 4.9 min.", "r²SCAN relaxation in a fixed cell, 6 runs (48 atoms, 3×3×3 k-mesh): from 24 s (4 steps) to 91 s (5 steps) on 16 vCPUs, summing to 4.9 min.", "Together these used 2.6 vCPU-hours.", "Its runs, timed or not, include those on the perfect crystal, but not any shared ones behind its elements' energies and its competing phases."]}}